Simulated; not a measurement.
{"formula": "SrCaTe2", "space_group": "P6_3/mmc", "property": "electric field gradients and quadrupole couplings", "method": {"name": "r²SCAN+rVV10", "program": "dft", "known_error": "In our tests on 74 crystals, 83 quadrupole couplings of various elements lay typically 10% from the measured ones, and within 25% four times in five, though small ones can be far off."}, "notes": ["The gradients are for atoms at rest. Vzz is the tensor's principal value of largest size. A coupling is the size of eQVzz/h, for the isotope's tabulated quadrupole moment Q (Stone, IAEA, INDC(NDS)-0833, 2021).", "Spin–orbit coupling is left out, which can move the gradients at and beside Te. In our tests it moved some heavy elements' by next to nothing, and Bi's in Bi₂Se₃ by over half.", "The remaining notes are on the crystal's structure and ground state.", "The gap in r²SCAN+rVV10 is typically 20 to 30% too narrow, by our tests.", "With spin–orbit coupling a gap in r²SCAN+rVV10 is usually too narrow, so it needn't be nearer the real one than the gap without."], "caution": "The crystal's structure or ground state is in some doubt; see the notes after the results.", "structure": {"cell": {"a": 4.539, "c": 15.495}, "sites": [["Sr", "2c", "1/3", "2/3", 0.25], ["Ca", "2a", 0, 0, 0], ["Te", "4f", "1/3", "2/3", 0.6166]], "relaxed_in": "r²SCAN+rVV10", "starting_structure": "a calculated one from the Alexandria database"}, "values": {"sites": {"Sr": {"Vzz_1e21_V_per_m2": -2.91, "asymmetry": 0.0, "isotope": "87Sr", "quadrupole_coupling_size_MHz": 21.5, "highest_NQR_line_MHz": 3.58}, "Ca": {"Vzz_1e21_V_per_m2": 0.118, "asymmetry": 0.0, "Vzz_axis": "along c", "isotope": "43Ca", "quadrupole_coupling_size_MHz": 0.116, "highest_NQR_line_MHz": 0.025}, "Te": {"Vzz_1e21_V_per_m2": -1.47, "asymmetry": 0.0}}}, "ground_state": {"method": "r²SCAN+rVV10", "program": "dft", "energy_above_hull_meV_per_atom": 62, "magnetic_order": "none"}, "notes_on_the_results": {"notes": ["The remaining notes are on the crystal's structure and ground state.", "Another structure of this formula, one from Alexandria in space group R-3m, lies 56 meV per atom below the crystal."]}, "run_times": {"this_property": ["r²SCAN+rVV10 single point with electric field gradients (8 atoms, 192 k-points): 14 s on 4 vCPUs (Intel Xeon)."]}}